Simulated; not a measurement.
{"series": "Guests put into the same voids of amorphous Ta₂N, in which only the guest changes", "guest": "W", "host": "amorphous Ta₂N", "what": "One extra W atom, put in turn into each cell's roomiest void and the roomiest that lies 4.5 Å or more from that, and the lowest way that was found out of the place in which it comes to rest. That can be the site of a host atom, which it has pushed away. These are single hops, often uphill or with neighbours moving too, and not a path across the film.", "method": "Plane-wave PAW DFT in our DFT code, in neutral cells at the host's own lattice, with a Gaussian smearing of 0.1 eV and no vibrational terms. r²SCAN relaxed the atoms to about 0.025 eV/Å, and ran climbing-image elastic bands to 0.06, at the one k-point (¼, ¼, ¼) and without the program's default test that a top has only one unstable direction. Its energies are single points with a search for lower electronic states, on a shifted 2×2×2 mesh, with a smooth cutoff centred on 510 eV, and are extrapolated to no smearing. PBEsol and RPBE have the same structures, scaled to the host's volume in that functional, with no relaxation or search of their own, so a very low barrier can come out negative. They start from r²SCAN's state, or for a foreign guest from V to Ni afresh, with a moment on it.", "search": "The learned potential PET-MAD-S 1.6 let the guest fall, up to six times, to any lower state that it found within 2 Å or behind a barrier under 0.3 eV. It then pulled it in up to 16 directions until it rested in a well 2 Å or more away, and relaxed up to six of those paths. r²SCAN ran up to four of the lowest. From r²SCAN's start, another learned potential then made bands to up to 32 points around the guest, and r²SCAN ran up to three of the lowest. Where r²SCAN met a lower start, both searches proposed again from there, for up to six rounds in all. r²SCAN's lowest band from the last start that moves the guest 1.8 Å or more is given, with any that ends in a well preferred. In 2 of the voids a like guest's result pointed to a much lower path or site, so its path, or its whole structure with this guest in its place, was tried too, with more rounds from any lower start. ", "definitions": "The solution energy is the cell's with the guest, less the host's and that of an atom of the guest's element. Where the host relaxed to a lower state once the guest was taken out, that state is the reference (host_settled_by_eV). The barrier is the path's top over its start, and the top over the element is the sum of those two. Any settling of the glass along the path counts in its top and end. Where the guest's resting place includes the chief moves of a still lower state, which the same cell reached once a guest was taken out in another run, that one is the reference (host_settled_in_another_run_by_eV). An element's reference is its crystal, relaxed in each functional: body-centred cubic W. A rate is (kT/h) exp(−barrier/kT), with that prefactor assumed, for a guest that is already at the start. It ignores the hop back, and so is no rate of diffusion. Neighbours lie within 0.45 Å of the sum of the two covalent radii. Charges and volumes are Bader's, and are null where the program warned of unstable basins at or beside the guest, and for Be, whose charges proved erratic. Moments are Hirshfeld's, and in a host that is otherwise no magnet a small one on the cell alone may be an artefact. atoms_near lists those within 3.6 Å of the guest, by their x, y and z from it in Å. band is at the one k-point, and gives each image's distance of the guest from its start in Å, and its energy in eV. Of the other bands, an unfinished one was usually stopped as too high, so its top is no saddle, and one to no well ends under 0.05 eV below its top. band's_warnings are the program's own codes. estimated_change_at_a_relaxed_volume_eV comes from the pressures and the bulk modulus, and isn't included in any value.", "lab_check": "This missed its check. It rests on three loose measurements of Cu's activation energy, with a mark of 25% on average. The last probably includes the energy of solution, and our mean top over the element is 58% under it. We found no value that we could use for amorphous Ta–N, Ta–Si–N, Ti–Si–N, W–N or a carbide. In 32 scored cases in metallic glasses the same barrier was on average 53% off, and too low in all. So these single hops' barriers and rates shouldn't be taken for those of long-range diffusion. No solution energy was checked.", "known_errors": "Sites differ, so in nitrides and carbides a case's mean solution energy has a standard error of about 0.24 eV (34% of its typical size), and its mean barrier one of 0.23 eV (18%). In other hosts those are 0.16 eV (26%) and 0.18 eV (16%). A missed path leaves a barrier too high, and a missed site leaves a solution energy too high and usually its barrier too low. A settling of the glass that no run exposed counts as binding, and leaves a solution energy too low. The later rounds of the search lowered the first round's top by over 0.1 eV in 161 of 791 voids. In 5% of hops the motion across the top is chiefly the host's, so the barrier of the guest's own step may differ. In 15 cases, a search twice as hard from another seed moved 90 solution energies by a mean of 0.24 eV (31% of their mean size): 22 down and 14 up by over 0.1 eV, and at worst by 2.0. It moved 88 barriers by a mean of 0.29 eV (22% of their mean size): 22 down and 24 up by over 0.1 eV, and at worst by 2.5. It moved those 15 cases' mean barriers by a mean of 0.16 eV (12% of their mean size). Going from the one k-point to the mesh moved 1309 barriers of voids and vacancies by a mean of 0.05 eV (5% of their mean size), and a 3×3×3 mesh then moved 16 voids' barriers by a mean of 0.02 eV (1% of their mean size). VASP's r²SCAN, on the same structures, differed from 23 barriers by a mean of 0.005 eV (0.5% of their mean size). The test of a top's order left 13 voids' barriers unchanged, 12 of them in metallic glasses. Three more, in trial cells of nitrides, gave no comparison, as the repeat found a lower start. No larger cell was tried.", "the_host": {"cells": "3 periodic cells with no surface, chosen from four or five for a low energy and no strong Bragg peak, though so small a cell can be partly ordered or demixed. Learned potentials quenched them from the melt (NEP89, under 1 GPa, at about 600 K/ps; PET-MAD-S 1.6 at about 3000 K/ps), with springs to keep hot anions from pairing. The learned PET-MAD-S 1.6 annealed each briefly and kept whichever of 460 or more local disturbances, swaps of unlike atoms among them, lowered it, and r²SCAN relaxed it to about zero stress. Such a glass can still settle further, and a deposited film can be more porous, less pure or crystalline.", "atoms_in_a_cell": {"N": 36, "Ta": 72}, "in_r²SCAN_without_spin": {"density_g_cm3": 14.87, "one_cell's_rough_bulk_modulus_GPa": 240, "states_at_the_Fermi_level_per_eV_and_atom": 0.42, "mean_Bader_charges_e": {"N": -1.76, "Ta": 0.88}}}, "over_the_voids": {"solution_energy_eV": {"count": 6, "mean": {"r²SCAN": 0.55, "PBEsol": 0.21, "RPBE": 0.52}, "r²SCAN's_range": [-0.66, 1.98], "r²SCAN's_standard_error": 0.43, "methods'_agreement_beyond_0.05_eV": {"on_each_member's_sign": {"agree": 5, "disagree": 0, "too_close_to_tell": 1}, "on_each_pair's_order": {"agree": 15, "disagree": 0}}}, "barrier_eV": {"count": 6, "mean": {"r²SCAN": 1.89, "PBEsol": 2.0}, "r²SCAN's_range": [1.43, 2.69], "r²SCAN's_standard_error": 0.19, "methods'_agreement_beyond_0.05_eV": {"on_each_member's_sign": {"agree": 6, "disagree": 0}, "on_each_pair's_order": {"agree": 12, "disagree": 3}}}, "top_over_the_element_eV": {"count": 6, "mean": {"r²SCAN": 2.44, "PBEsol": 2.21, "RPBE": 2.2}, "r²SCAN's_range": [3.6], "r²SCAN's_standard_error": 0.38, "methods'_agreement_beyond_0.05_eV": {"on_each_member's_sign": {"agree": 6, "disagree": 0}, "on_each_pair's_order": {"agree": 15, "disagree": 0}}}}, "voids": [{"cell": 1, "solution_energy_eV": {"r²SCAN": 0.02, "PBEsol": -0.58, "RPBE": -0.04}, "barrier_eV": {"r²SCAN": 1.73, "PBEsol": 1.94, "RPBE": 1.43}, "top_over_the_element_eV": {"r²SCAN": 1.75, "PBEsol": 1.36, "RPBE": 1.39}, "end_over_start_eV": {"r²SCAN": 1.31, "PBEsol": 1.74, "RPBE": 1.06}, "log10_of_the_hop's_rate_per_s": {"100 °C": {"r²SCAN": -10.5, "PBEsol": -13.3, "RPBE": -6.4, "spread": 6.9}, "400 °C": {"r²SCAN": 0.2, "PBEsol": -1.4, "RPBE": 2.4, "spread": 3.8}}, "in_r²SCAN": {"start's_distance_from_the_void_Å": 0.9, "at_the_start": {"neighbours": {"N": {"count": 3, "shortest_Å": 2.12, "mean_Å": 2.19}, "Ta": {"count": 11, "shortest_Å": 2.82, "mean_Å": 3.09}}, "charge_e": 0.38, "volume_Å³": 17.3, "moment_μB": 0.0, "atoms_near": "N -0.84 1.95 0.08; N 0.13 0.14 -2.21; N -1.01 -1.61 1.19; Ta 0.54 -0.91 2.61; Ta 2.21 0.71 -1.59; Ta -0.73 1.74 2.12; Ta -0.96 1.91 -1.91; Ta -2.38 -1.53 -0.56; Ta 2.09 1.45 1.42; Ta 0.58 -1.91 -2.23; Ta -0.08 -3.19 0.12; N -3.45 0.03 0.23; Ta -2.66 -0.61 2.19; Ta 2.67 -2.23 -0.51"}, "host_atoms_displaced_over_1_Å_at_the_start": {"N": 3, "Ta": 1}, "rise_in_the_cell's_pressure_on_insertion_GPa": 1.72, "estimated_change_at_a_relaxed_volume_eV": {"solution_energy": -0.06, "barrier": -0.12}, "at_the_top": {"neighbours": {"N": {"count": 4, "shortest_Å": 2.01, "mean_Å": 2.13}, "Ta": {"count": 10, "shortest_Å": 2.86, "mean_Å": 3.08}}, "charge_e": 1.0, "volume_Å³": 15.3, "moment_μB": 0.0}, "moving_most_across_the_top": "the guest", "at_the_end": {"neighbours": {"N": {"count": 3, "shortest_Å": 2.05, "mean_Å": 2.07}, "Ta": {"count": 10, "shortest_Å": 2.58, "mean_Å": 3.06}}, "charge_e": 0.68, "volume_Å³": 16.7, "moment_μB": 0.0}, "jump_Å": 2.26, "neighbours_left_behind": 7, "other_atoms_that_moved_over_1_Å": ["Ta 1.9", "N 1.2"], "band": [[0.0, 0.0], [0.2, 0.42], [0.2, 0.41], [0.4, 1.11], [0.9, 0.89], [1.0, 1.3], [1.0, 1.65], [1.2, 1.35], [1.6, 1.73], [2.1, 1.46], [2.3, 1.35]], "other_bands'_tops_eV": ["2.93", "2.77 (unfinished)", "3.30 (unfinished)", "3.83 (unfinished)", "4.99 (unfinished)"], "moved_with_spin": false, "rise_in_the_cell's_pressure_from_start_to_top_GPa": 1.24}}, {"cell": 1, "solution_energy_eV": {"r²SCAN": 0.91, "PBEsol": 0.56, "RPBE": 0.89}, "barrier_eV": {"r²SCAN": 1.64, "PBEsol": 1.79, "RPBE": 1.5}, "top_over_the_element_eV": {"r²SCAN": 2.55, "PBEsol": 2.34, "RPBE": 2.39}, "end_over_start_eV": {"r²SCAN": 0.13, "PBEsol": 0.49, "RPBE": 0.09}, "log10_of_the_hop's_rate_per_s": {"100 °C": {"r²SCAN": -9.2, "PBEsol": -11.2, "RPBE": -7.3, "spread": 3.9}, "400 °C": {"r²SCAN": 0.9, "PBEsol": -0.2, "RPBE": 1.9, "spread": 2.1}}, "in_r²SCAN": {"start's_distance_from_the_void_Å": 0.3, "at_the_start": {"neighbours": {"N": {"count": 3, "shortest_Å": 2.06, "mean_Å": 2.17}, "Ta": {"count": 11, "shortest_Å": 2.65, "mean_Å": 3.03}}, "charge_e": 0.2, "volume_Å³": 17.3, "moment_μB": 0.0, "atoms_near": "N -0.21 1.30 -1.58; N -0.82 -0.68 1.95; N -1.29 -1.16 -1.40; Ta 1.40 -1.70 1.46; Ta -2.31 -1.32 0.37; Ta 2.02 1.40 -1.33; Ta -0.94 2.67 -0.17; Ta 0.03 -0.34 -2.83; Ta 0.60 0.70 2.70; Ta 2.51 -1.55 -1.07; Ta -0.19 -2.98 -1.12; Ta -2.50 0.55 -1.98; Ta 1.42 2.92 1.12; N 3.04 1.57 0.54; N 1.12 -2.18 -2.55"}, "host_atoms_displaced_over_1_Å_at_the_start": {}, "rise_in_the_cell's_pressure_on_insertion_GPa": 1.54, "estimated_change_at_a_relaxed_volume_eV": {"solution_energy": -0.05, "barrier": -0.09}, "at_the_top": {"neighbours": {"N": {"count": 3, "shortest_Å": 2.13, "mean_Å": 2.21}, "Ta": {"count": 11, "shortest_Å": 2.58, "mean_Å": 3.07}}, "charge_e": 0.21, "volume_Å³": 17.7, "moment_μB": 0.0}, "moving_most_across_the_top": "Ta, 2.6 Å from the guest", "at_the_end": {"neighbours": {"N": {"count": 1, "shortest_Å": 2.09, "mean_Å": 2.09}, "Ta": {"count": 9, "shortest_Å": 2.61, "mean_Å": 2.86}}, "charge_e": -0.44, "volume_Å³": 20.2, "moment_μB": 0.0}, "jump_Å": 2.17, "neighbours_left_behind": 8, "other_atoms_that_moved_over_1_Å": ["Ta 2.0"], "band": [[0.0, 0.0], [0.1, 0.58], [0.1, 1.65], [0.3, 1.69], [0.2, 1.32], [0.2, 0.7], [1.1, 1.6], [1.9, 0.98], [2.2, -0.1], [2.2, 0.41], [2.2, 0.2]], "band's_warnings": ["neb_end_point"], "other_bands'_tops_eV": ["1.83", "2.26", "2.26 (unfinished)", "2.47 (unfinished)", "2.58 (unfinished)"], "moved_with_spin": false, "rise_in_the_cell's_pressure_from_start_to_top_GPa": 1.13}}, {"cell": 2, "solution_energy_eV": {"r²SCAN": 1.98, "PBEsol": 1.91, "RPBE": 1.93}, "barrier_eV": {"r²SCAN": 1.43, "PBEsol": 1.48, "RPBE": 1.17}, "top_over_the_element_eV": {"r²SCAN": 3.42, "PBEsol": 3.39, "RPBE": 3.11}, "end_over_start_eV": {"r²SCAN": 1.14, "PBEsol": 1.07, "RPBE": 0.91}, "log10_of_the_hop's_rate_per_s": {"100 °C": {"r²SCAN": -6.5, "PBEsol": -7.1, "RPBE": -2.9, "spread": 4.2}, "400 °C": {"r²SCAN": 2.4, "PBEsol": 2.1, "RPBE": 4.4, "spread": 2.3}}, "in_r²SCAN": {"start's_distance_from_the_void_Å": 1.6, "at_the_start": {"neighbours": {"N": {"count": 2, "shortest_Å": 2.24, "mean_Å": 2.44}, "Ta": {"count": 11, "shortest_Å": 2.49, "mean_Å": 2.97}}, "charge_e": -0.49, "volume_Å³": 18.8, "moment_μB": 0.0}, "host_atoms_displaced_over_1_Å_at_the_start": {"Ta": 1}, "rise_in_the_cell's_pressure_on_insertion_GPa": 2.88, "estimated_change_at_a_relaxed_volume_eV": {"solution_energy": -0.16, "barrier": -0.09}, "at_the_top": {"neighbours": {"N": {"count": 1, "shortest_Å": 2.19, "mean_Å": 2.19}, "Ta": {"count": 8, "shortest_Å": 2.5, "mean_Å": 2.66}}, "charge_e": -0.87, "volume_Å³": 18.7, "moment_μB": 0.0}, "moving_most_across_the_top": "N, 3.6 Å from the guest", "at_the_end": {"neighbours": {"N": {"count": 1, "shortest_Å": 2.07, "mean_Å": 2.07}, "Ta": {"count": 10, "shortest_Å": 2.51, "mean_Å": 2.92}}, "charge_e": -0.34, "volume_Å³": 18.3, "moment_μB": 0.0}, "jump_Å": 2.21, "neighbours_left_behind": 7, "other_atoms_that_moved_over_1_Å": ["N 2.0", "Ta 1.8", "Ta 1.3"], "band": [[0.0, 0.0], [0.5, 0.53], [1.0, 0.64], [1.4, 1.11], [1.6, 1.38], [1.7, 1.4], [1.8, 1.56], [1.9, 1.04], [1.9, 0.97], [2.1, 1.36], [2.2, 1.28]], "band's_warnings": ["neb_end_point"], "other_bands'_tops_eV": ["2.23 (unfinished)", "2.33 (unfinished)", "2.41 (unfinished)", "2.49 (unfinished)"], "moved_with_spin": false, "rise_in_the_cell's_pressure_from_start_to_top_GPa": 0.68}}, {"cell": 2, "solution_energy_eV": {"r²SCAN": 1.43, "PBEsol": 1.16, "RPBE": 1.35}, "barrier_eV": {"r²SCAN": 2.16, "PBEsol": 2.33, "RPBE": 1.99}, "top_over_the_element_eV": {"r²SCAN": 3.6, "PBEsol": 3.49, "RPBE": 3.34}, "end_over_start_eV": {"r²SCAN": 1.56, "RPBE": 1.46}, "log10_of_the_hop's_rate_per_s": {"100 °C": {"r²SCAN": -16.3, "PBEsol": -18.6, "RPBE": -13.9, "spread": 4.7}, "400 °C": {"r²SCAN": -3.1, "PBEsol": -4.3, "RPBE": -1.7, "spread": 2.6}}, "in_r²SCAN": {"start's_distance_from_the_void_Å": 0.3, "at_the_start": {"neighbours": {"N": {"count": 3, "shortest_Å": 1.96, "mean_Å": 2.03}, "Ta": {"count": 10, "shortest_Å": 2.61, "mean_Å": 2.97}}, "charge_e": 0.54, "volume_Å³": 15.0, "moment_μB": 0.0}, "host_atoms_displaced_over_1_Å_at_the_start": {}, "rise_in_the_cell's_pressure_on_insertion_GPa": 2.51, "estimated_change_at_a_relaxed_volume_eV": {"solution_energy": -0.12, "barrier": -0.12}, "at_the_top": {"neighbours": {"N": {"count": 1, "shortest_Å": 1.92, "mean_Å": 1.92}, "Ta": {"count": 12, "shortest_Å": 2.41, "mean_Å": 3.17}}, "charge_e": 0.14, "volume_Å³": 18.0, "moment_μB": 0.0, "atoms_near": "N 0.63 0.76 -1.65; Ta 1.43 0.05 1.93; Ta -1.34 -2.18 -0.21; Ta -2.71 0.52 0.05; N -1.93 0.67 1.90; Ta -0.89 2.66 -0.85; Ta 2.81 -0.14 -1.14; Ta 1.02 -2.65 1.51; Ta -1.38 -1.14 2.69; Ta -0.53 1.90 2.56; N -2.27 1.44 -1.81; N -0.20 -2.53 -2.06; N 2.73 1.78 -0.34; N -2.87 -1.19 -1.21; Ta -0.28 0.63 -3.47; Ta 1.65 3.08 0.83"}, "moving_most_across_the_top": "the guest", "at_the_end": {"neighbours": {"N": {"count": 2, "shortest_Å": 1.97, "mean_Å": 2.07}, "Ta": {"count": 10, "shortest_Å": 2.43, "mean_Å": 3.05}}, "charge_e": 0.2, "volume_Å³": 17.2, "moment_μB": 0.0}, "jump_Å": 2.4, "neighbours_left_behind": 7, "other_atoms_that_moved_over_1_Å": ["Ta 1.2", "N 1.1", "N 1.1"], "band": [[0.0, 0.0], [0.0, 0.38], [0.1, 0.27], [0.1, 0.29], [0.3, 1.01], [0.6, 1.38], [0.9, 1.78], [1.3, 2.07], [1.6, 2.11], [2.0, 2.2], [2.4, 1.6]], "other_bands'_tops_eV": ["2.53", "3.67 (unfinished)", "3.95 (unfinished)"], "moved_with_spin": false, "rise_in_the_cell's_pressure_from_start_to_top_GPa": 1.02}}, {"cell": 3, "doubts": ["Some of these results are doubtful; see the notes after them."], "solution_energy_eV": {"r²SCAN": -0.66, "PBEsol": -0.97, "RPBE": -0.58}, "barrier_eV": {"r²SCAN": 2.69, "PBEsol": 2.93, "RPBE": 2.29}, "top_over_the_element_eV": {"r²SCAN": 2.03, "PBEsol": 1.96, "RPBE": 1.71}, "end_over_start_eV": {"r²SCAN": 1.94, "PBEsol": 2.23, "RPBE": 1.58}, "log10_of_the_hop's_rate_per_s": {"100 °C": {"r²SCAN": -23.5, "PBEsol": -26.7, "RPBE": -18.1, "spread": 8.6}, "400 °C": {"r²SCAN": -7.0, "PBEsol": -8.8, "RPBE": -4.0, "spread": 4.8}}, "host_settled_by_eV": {"r²SCAN": 1.76}, "in_r²SCAN": {"start's_distance_from_the_void_Å": 0.2, "at_the_start": {"neighbours": {"N": {"count": 2, "shortest_Å": 2.03, "mean_Å": 2.1}, "Ta": {"count": 11, "shortest_Å": 2.62, "mean_Å": 2.97}}, "charge_e": -0.11, "volume_Å³": 17.7, "moment_μB": 0.0, "atoms_near": "N 1.44 -0.80 1.19; N 1.35 1.44 -0.93; Ta -0.91 -2.21 -1.08; Ta -1.46 2.04 1.05; Ta 2.73 0.56 0.26; Ta 1.07 -0.07 -2.65; Ta -2.40 -1.13 1.21; Ta -1.98 0.08 -2.19; Ta 0.27 0.18 2.95; Ta 0.15 -2.37 1.84; Ta -0.22 2.38 -1.86; Ta 2.13 -2.27 -0.45; N 0.35 2.44 2.09; N 0.94 -2.36 -2.18; N -3.19 0.80 1.45"}, "host_atoms_displaced_over_1_Å_at_the_start": {"N": 2}, "rise_in_the_cell's_pressure_on_insertion_GPa": 1.0, "estimated_change_at_a_relaxed_volume_eV": {"solution_energy": -0.02, "barrier": -0.18}, "at_the_top": {"neighbours": {"N": {"count": 1, "shortest_Å": 2.03, "mean_Å": 2.03}, "Ta": {"count": 10, "shortest_Å": 2.55, "mean_Å": 3.07}}, "charge_e": -0.14, "volume_Å³": 20.3, "moment_μB": 0.0, "atoms_near": "N -1.52 0.89 1.01; Ta 0.17 2.33 1.02; Ta 0.49 -2.29 -1.17; Ta -1.76 -1.79 1.14; Ta -0.34 -0.10 -2.77; Ta 1.48 -2.24 1.58; Ta 1.90 0.20 2.56; Ta -1.50 2.31 -1.66; N 3.02 -0.88 0.91; N -3.26 -0.82 0.17; Ta 1.46 2.25 -2.04; Ta -1.21 0.65 3.10; N 2.98 1.35 -1.08; N -1.33 -3.19 -0.48"}, "moving_most_across_the_top": "the guest", "at_the_end": {"neighbours": {"N": {"count": 2, "shortest_Å": 2.0, "mean_Å": 2.05}, "Ta": {"count": 11, "shortest_Å": 2.64, "mean_Å": 3.13}}, "charge_e": 0.04, "volume_Å³": 19.6, "moment_μB": 0.0}, "jump_Å": 2.75, "neighbours_left_behind": 8, "other_atoms_that_moved_over_1_Å": ["Ta 1.4", "Ta 1.2", "N 1.0"], "band": [[0.0, 0.0], [0.0, 1.0], [0.2, 1.54], [0.1, 1.86], [0.3, 2.25], [0.3, 2.14], [0.8, 2.53], [1.6, 2.69], [2.0, 2.52], [2.6, 1.92], [2.8, 2.07]], "band's_warnings": ["neb_end_point"], "other_bands'_tops_eV": ["4.16", "3.22 (to no well)", "4.59 (unfinished)", "5.34 (unfinished)", "5.52 (unfinished)", "6.04 (unfinished)"], "moved_with_spin": false, "rise_in_the_cell's_pressure_from_start_to_top_GPa": 2.14}, "notes_on_the_results": {"doubts": ["The host settled by 1.8 eV around this guest, so its cell is no longer quite the one that other guests met."]}}, {"cell": 3, "doubts": ["Some of these results are doubtful; see the notes after them."], "solution_energy_eV": {"r²SCAN": -0.4, "PBEsol": -0.83, "RPBE": -0.46}, "end_over_start_eV": {"PBEsol": 1.3, "RPBE": 1.39}, "log10_of_the_hop's_rate_per_s": {"100 °C": {"r²SCAN": -9.8, "PBEsol": -8.2, "RPBE": -10.2, "spread": 2.0}, "400 °C": {"r²SCAN": 0.6, "PBEsol": 1.5, "RPBE": 0.4, "spread": 1.1}}, "host_settled_in_another_run_by_eV": {"r²SCAN": 0.78}, "in_r²SCAN": {"start's_distance_from_the_void_Å": 2.8, "at_the_start": {"neighbours": {"N": {"count": 2, "shortest_Å": 1.95, "mean_Å": 2.01}, "Ta": {"count": 9, "shortest_Å": 2.74, "mean_Å": 2.99}}, "charge_e": 0.27, "volume_Å³": 18.8, "moment_μB": 0.0}, "host_atoms_displaced_over_1_Å_at_the_start": {"N": 5, "Ta": 4}, "rise_in_the_cell's_pressure_on_insertion_GPa": 1.57, "estimated_change_at_a_relaxed_volume_eV": {"solution_energy": -0.1, "barrier": 0.07}, "at_the_top": {"neighbours": {"N": {"count": 4, "shortest_Å": 1.92, "mean_Å": 2.2}, "Ta": {"count": 11, "shortest_Å": 2.92, "mean_Å": 3.26}}, "charge_e": 1.14, "volume_Å³": 16.8, "moment_μB": 0.0}, "moving_most_across_the_top": "the guest", "at_the_end": {"neighbours": {"N": {"count": 3, "shortest_Å": 1.95, "mean_Å": 2.14}, "Ta": {"count": 11, "shortest_Å": 2.7, "mean_Å": 3.2}}, "charge_e": 0.69, "volume_Å³": 17.5, "moment_μB": 0.0}, "jump_Å": 2.58, "neighbours_left_behind": 7, "other_atoms_that_moved_over_1_Å": [], "band": [[0.0, 0.0], [0.5, 1.03], [1.2, 1.32], [1.6, 1.33], [1.9, 1.31], [2.1, 1.59], [2.6, 1.18]], "other_bands'_tops_eV": ["1.59", "3.32 (unfinished)", "5.96 (unfinished)"], "moved_with_spin": false, "rise_in_the_cell's_pressure_from_start_to_top_GPa": -0.88}, "notes_on_the_results": {"doubts": ["The guest was still finding lower places when its search ended, so fewer ways out of the last were tried."]}}], "run_times": ["a search for paths on the learned potential PET-MAD-S 1.6 (109 atoms): 2,938 s on 16 vCPUs (AMD EPYC).", "r²SCAN relaxations and elastic bands in our DFT code, for a guest in a void, 6 runs (109 atoms): 863 to 4,900 s each on 16 vCPUs (AMD EPYC).", "searches for saddles and their ends with a learned potential, and not DFT, 10 runs (109 atoms): 51 to 152 s each on one shared H100.", "r²SCAN relaxations and elastic bands in our DFT code, for a guest in a void, 11 runs (109 atoms): 50 to 112 s each on one H200.", "a search for paths on the learned potential PET-MAD-S 1.6, 3 runs (109 atoms): 890 to 2,334 s each on 4 vCPUs (AMD EPYC).", "r²SCAN relaxations and elastic bands in our DFT code, for a guest in a void, 5 runs (109 atoms): 49 to 115 s each on one H100.", "searches for lower electronic states, and single points in r²SCAN, PBEsol and RPBE, in our DFT code, 3 runs (108 to 109 atoms): 56 to 171 s each on one H100.", "searches for lower electronic states, and single points in r²SCAN, PBEsol and RPBE, in our DFT code, 7 runs (108 to 109 atoms): 52 to 149 s each on one H200.", "r²SCAN relaxation of an element's crystal in our DFT code (1 atoms): 9 s on 8 vCPUs (AMD EPYC).", "PBEsol relaxation of an element's crystal in our DFT code (1 atoms): 7 s on 8 vCPUs (AMD EPYC).", "RPBE relaxation of an element's crystal in our DFT code (1 atoms): 8 s on 8 vCPUs (AMD EPYC)."]}